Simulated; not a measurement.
{"formula": "Ba3SrTi4O12", "space_group": "I4mm", "property": "spin–orbit splittings at the band edges", "method": {"name": "r²SCAN with spin–orbit coupling", "program": "dft", "known_error": "In our tests on 11 semiconductors with no atom heavier than tellurium, r²SCAN's split-off energies were typically 5% under the measured ones (in Carrier and Wei, arXiv:cond-mat/0403409), while its gaps are usually too narrow, and its spin splittings have had only one test against measurement (Sakano et al., arXiv:1205.3005)."}, "notes": ["The bands, and so the gap, were made self-consistent with spin–orbit coupling, with no atom moved.", "Coordinates of k are in the reciprocal axes of the conventional cell.", "The remaining notes are on the crystal's structure and ground state.", "The gap in r²SCAN is typically 20 to 30% too narrow, by our tests."], "structure": {"cell": {"a": 7.912, "c": 8.123}, "sites": [["Ba", "2a", 0, 0, 0], ["Ba", "4b", 0, 0.5, 0.0006], ["Sr", "2a", 0, 0, 0.5089], ["Ti", "8c", 0.2492, 0.2492, 0.2591], ["O", "8c", 0.2466, 0.2466, 0.4848], ["O", "8d", 0.2476, 0, 0.7399], ["O", "8d", 0.2492, 0, 0.2408]], "relaxed_in": "r²SCAN", "starting_structure": "an ordered model of a disordered alloy, made by putting other elements into a structure from the Materials Project or the Crystallography Open Database and relaxing it with the learned potential PET-OMat"}, "values": {"r²SCAN_gap_without_the_coupling_eV": 2.24, "r²SCAN_gap_with_the_coupling_eV": 2.24, "valence_top_at": "zone-boundary point k = (0, 0, 1)", "conduction_bottom_at": "Γ", "valence_spin_splitting_meV": 0, "valence_spin_splitting_coefficient_α_eV_Å": "under 0.05", "conduction_spin_splitting_meV": 0, "conduction_spin_splitting_coefficient_α_eV_Å": "under 0.05"}, "ground_state": {"method": "r²SCAN", "program": "dft", "energy_above_hull_meV_per_atom": 6, "magnetic_order": "none"}, "notes_on_the_results": {"notes": ["Without the coupling, the valence edge at the zone-boundary point k = (0, 0, 1) has three levels within 262 meV. With it, the second pair of levels there lies 257 meV lower than the first, and the third 269 meV lower. The closest fit to one threefold level has a split-off energy of 17 meV. That doesn't count as a value, since unrelated levels can fit so small an energy by chance.", "Without the coupling, the conduction edge isn't a threefold level that lies clear of the other bands, so it gets no split-off energy.", "Spins at the valence edge: the band's two branches lie within 1 meV of each other. Near the zone-boundary point k = (0, 0, 1) they have no splitting that is linear in k, or one with a coefficient under 0.05 eV Å.", "Spins at the conduction edge: the band's two branches lie within 1 meV of each other. Near Γ they have no splitting that is linear in k, or one with a coefficient under 0.05 eV Å."]}, "run_times": {"this_property": ["r²SCAN+SOC single point with band energies (20 atoms, 32 k-points, with a search for the band edges over many further k-points): 48 s on 16 vCPUs (AMD EPYC)."]}}